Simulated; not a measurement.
{"reaction": "[Mn(H₂O)₆]²⁺ + C₃H₃N₂⁻ ⇌ [Mn(C₃H₄N₂)(OH)(H₂O)₄]⁺ + H₂O", "what": "Binding of C₃H₃N₂⁻, to give Mn(II) with 1 × imidazole, at a net charge of +1", "ligand": {"name": "imidazole", "as_a_neutral_molecule": "C₃H₄N₂", "SMILES_without_its_movable_protons,_and_with_its_donors_numbered": "c1c[n-:1]c[n:2]1"}, "about": "An equilibrium in water at 25 °C and infinite dilution, of the sort that decides what wet etches, cleans and polishes dissolve and keep in solution. A complex here has one central atom, and is given in its lowest form found, with whatever number of bound waters that has. Ions and ligands are crossed to fill series, so many of these species would really precipitate, polymerise or react further, or form too slowly to be seen, and none of that is considered.", "series": ["Binding of C₃H₃N₂⁻, to give M(II) with 1 × imidazole, at a net charge of +1", "Binding of L, with a charge of −1, to give Mn(II) with 1 × L, at a net charge of +1", "Binding of C₃H₃N₂⁻, to give Mn(II) with n × imidazole, at a net charge of +2 − n"], "method": {"solvent": "There are two models of the water, both inside a continuum. The fuller one gives each solute 12 explicit outer waters, beyond any that are bound to its centre. The other has no outer waters. The continuum has no hydrogen bonds, and hydrates small or highly charged ions too weakly, so without outer waters a reaction that neutralises charge is often too favourable by many powers of ten.", "structures": "The learned potential OrbMol-v2, with a cheap continuum and corrections from DFT, searched the number of bound waters, the donors, the protons' places, the shape and the conformation. The lowest forms were then relaxed in B3LYP-D4 by PySCF, in C-PCM water with SMD's radii, with def2-SVP on H to F, def2-TZVP on heavier atoms (less the main groups' f functions), and diffuse functions on N, chalcogens and halogens. They were ranked by their free energy in ωB97M-V, the main method, less 8 kJ/mol for each bound water, which is our estimate of its gain from outer waters. The lowest was given outer waters, as were any close second and any likely form with one or two more bound waters, which may last only among outer ones. The lowest of those was then taken, by that method and the potential's vibrations, or by DFT's own where those were in doubt. It's used in every method. The model with no outer waters uses the form from which that cluster was begun, which needn't be its own lowest. Except under its clusters, a species is described below as it is with no outer waters.", "outer_waters": "The learned potential searched about 250 arrangements of the outer waters on that form, and B3LYP-D4 relaxed the whole of the likeliest cluster in which the solute keeps its protons and ligands. Its vibrations are from one-sided differences of DFT's forces, less the potential's estimate of their anharmonic error. A solute X has the chemical potential of X(H₂O)₁₂, less that of (H₂O)₁₂ at a twelfth of the liquid's concentration. One minimum so stands for the liquid's many arrangements. Bound waters may come off as it relaxes, which leaves more than 12 outer ones, and those further ones are subtracted at water's own chemical potential. The solute's conformation isn't searched again among the waters, so it may keep an inner hydrogen bond that they would really open. A free ligand, or an ion with only water's ligands, usually has the mean of two or three independent searches. Any CCSD(T) value with outer waters is ωB97M-V's, plus what CCSD(T) changes in the reaction without them, in which each proton is for this counted as H₃O⁺ less H₂O. There is none if a species has another form among the waters.", "free_energies": "All methods share the terms for nuclear motion: a rigid rotor with B3LYP-D4's unscaled harmonic vibrations, from differences of its forces, with Grimme's free-rotor entropy for modes under about 100 cm⁻¹. Small imaginary wavenumbers, which waters' nearly free turns often give, count as real. The terms include the spin's multiplicity and the symmetry number, which for a complex and its clusters is that of its donors on the nearest ideal polyhedron, halved if it's chiral and its ligand isn't. A linear complex has the whole molecule's, if that is larger. Other forms, conformers and orbital degeneracy aren't counted. Solutes are at 1 mol/L, and water is the pure liquid.", "energies": "Final energies are single points by PySCF, in the def2-TZVPD basis with density fitting, in SMD's continuum of water at 25 °C, with SMD18's radii for Br and I and at least 2 Å for each metal. Elements past Kr have def2's scalar-relativistic core potentials, and there is no other relativity, no spin–orbit coupling and no counterpoise correction. The second continuum is C-PCM, with 1.2 times the van der Waals radii (1.32 Å for H, and at least 2.4 Å for metals) and no surface tensions. The values in a vacuum are on the same structures. There most ions with two or more negative charges don't bind their last electrons, which only the basis holds in. Open shells are unrestricted. Several fillings of the centre's open shell were tried where its levels lie close.", "water": "With outer waters, a water molecule's chemical potential is the step from (H₂O)₁₂ to (H₂O)₁₃, by the means of about 16 searches of each. Without them, it's that of one molecule in the continuum, at 55.34 mol/L.", "properties": "Charges, spins and Wiberg's bond orders are of ωB97M-V's orbitals in SMD, in intrinsic atomic orbitals that are built on the free atoms' Hartree–Fock orbitals. The frontier levels are that calculation's too, where the lowest empty one is often a diffuse state, and the dipole is about the centre of mass.", "tests": "Of 464 species that were searched again with twice the starts, 13 came out over 14 kJ/mol lower with outer waters, which is 2.5 powers of ten in a constant, and 13 as much higher. The largest fall was 25 kJ/mol. Of 925 searches of outer waters on ions that had several, 1 ended over 25 kJ/mol above their middle one, or the lower of two. Such a stray is left out, but wouldn't be noticed in a complex with a ligand, which nearly always has only one. In 189 reactions with no outer waters, ωB97M-V/def2-QZVPPD was 2.9 kJ/mol from the main method on average (4.2% of their free energies' mean size). In 189 reactions with no outer waters, ωB97M-V by Psi4 was 0.9 kJ/mol from the main method on average (1.3% of their free energies' mean size).", "runs": "The runs below include those on rival forms, whose warnings needn't apply to the forms that are used."}, "results": [{"model": "with 12 outer waters", "equation": "[Mn(H₂O)₆]²⁺ + C₃H₃N₂⁻ ⇌ [Mn(C₃H₄N₂)(OH)(H₂O)₄]⁺ + H₂O", "known_error": "Against 553 binding constants that were measured, or follow from measured constants, ωB97M-V's values with 12 outer waters were 2.5 powers of ten off on average (50% of their mean size), with a mean error of +1.8. The other methods' average misses were: PBE0-D3(BJ) 3.3, r²SCAN-D4 2.9, CCSD(T) 2.5 (on 131). Between like-charged cases that differ only in the ion or the ligand, the 2741 changes were off by 67% of their measured mean size, and 92% of the 1754 of a power of ten or more had the right sign. Within one oxidation state, the 2708 changes were off by 67% of their measured mean size, and 92% of the 1736 of a power of ten or more had the right sign. The check of ωB97M-V, whose marks were 2 powers of ten, 50% and 85%, was missed. For the 270 with a ligand that we class, like this one, as binding by one donor, the mean error was +0.3, with a standard deviation of 1.9. For the 137 with this case's charges, the mean error was +1.3, with a standard deviation of 2.0. For the 22 with this ion, the mean error was +1.9, with a standard deviation of 3.3. For the 24 with this ligand, the mean error was +1.0, with a standard deviation of 1.2.", "scatter": "Independent searches of one solute's outer waters scatter by about 6 kJ/mol, which here is a standard deviation of about 1.4 in the value.", "log₁₀ K of binding": {"ωB97M-V": 9.9, "PBE0-D3(BJ)": 10.1, "r²SCAN-D4": 10.9}, "agreement": "The 3 methods agree in sign, and span 1.0, or 10% of ωB97M-V's value. They share the structures and the model of the water, whose errors aren't in that spread."}, {"model": "with no outer waters", "equation": "[Mn(H₂O)₆]²⁺ + C₃H₃N₂⁻ ⇌ [Mn(C₃H₄N₂)(OH)(H₂O)₄]⁺ + H₂O", "known_error": "Against 553 binding constants that were measured, or follow from measured constants, ωB97M-V's values with no outer waters were 9.3 powers of ten off on average (185% of their mean size), with a mean error of +9.3. The other methods' average misses were: PBE0-D3(BJ) 10.0, r²SCAN-D4 10.1, LC-ωPBE-D3(BJ) 10.4, CCSD(T) 9.1 (on 188). Between like-charged cases that differ only in the ion or the ligand, the 2741 changes were off by 121% of their measured mean size, and 93% of the 1754 of a power of ten or more had the right sign. Within one oxidation state, the 2708 changes were off by 120% of their measured mean size, and 93% of the 1736 of a power of ten or more had the right sign. The check of ωB97M-V, whose marks were 2 powers of ten, 50% and 85%, was missed. For the 270 with a ligand that we class, like this one, as binding by one donor, the mean error was +6.9, with a standard deviation of 5.1. For the 137 with this case's charges, the mean error was +7.7, with a standard deviation of 4.2. For the 22 with this ion, the mean error was +7.7, with a standard deviation of 5.3. For the 24 with this ligand, the mean error was +1.2, with a standard deviation of 1.1.", "log₁₀ K of binding": {"ωB97M-V": 8.0, "PBE0-D3(BJ)": 9.4, "r²SCAN-D4": 9.4, "LC-ωPBE-D3(BJ)": 10.3}, "agreement": "The 4 methods agree in sign, and span 2.3, or 29% of ωB97M-V's value. They share the structures and the model of the water, whose errors aren't in that spread.", "in_another_continuum": {"ωB97M-V in C-PCM": 12.7}}], "free_energy's_parts_kJ_per_mol": {"ωB97M-V energy in a vacuum": -901.5, "ωB97M-V SMD solvation": 840.3, "B3LYP-D4 nuclear motion, with spin and symmetry": 15.5, "total with no outer waters": -45.7, "ωB97M-V change to the model with outer waters": -10.6, "total with 12 outer waters": -56.3}, "species": [{"species": "[Mn(H₂O)₆]²⁺", "spin": "sextet", "spins_tried": ["sextet"], "ωB97M-V_⟨S²⟩": 8.752, "coordination_number": 6, "shape": "octahedral", "bonds_to_the_centre": [{"donor": "H₂O", "B3LYP-D4_lengths_Å": [2.21, 2.212, 2.213, 2.213, 2.215, 2.215], "ωB97M-V_bond_orders": [0.15, 0.15, 0.15, 0.15, 0.15, 0.15]}], "ωB97M-V_charges_e": {"Mn": 1.48, "H₂O, on average": 0.09}, "ωB97M-V_spin_on_the_centre": 4.81, "most_positive_proton": {"on": "O", "ωB97M-V_charge_e": 0.435, "B3LYP-D4_bond_length_Å": 0.971}, "ωB97M-V_levels_eV": {"highest filled": -10.016, "lowest empty": 0.285}, "ωB97M-V_dipole_D": 3.4, "ωB97M-V_SMD_solvation_energy_kJ_per_mol": -900.8, "B3LYP-D4_zero_point_energy_kJ_per_mol": 376.2, "symmetry_number": 24, "searched": {"relaxations by the learned potential": 264, "constitutions ranked by DFT": 10, "forms that DFT began to relax": 6}, "other_forms": [{"form": "[Mn(H₂O)₇]²⁺", "spin": "sextet", "shape": "capped trigonal prismatic", "donors": {"H₂O": 7}, "free_energy_above_it_with_no_outer_waters_kJ_per_mol": {"ωB97M-V": 15.7, "PBE0-D3(BJ)": 20.6, "r²SCAN-D4": 13.2, "LC-ωPBE-D3(BJ)": 22.6}}, {"form": "[Mn(H₂O)₅]²⁺", "spin": "sextet", "shape": "trigonal bipyramidal", "donors": {"H₂O": 5}, "free_energy_above_it_with_no_outer_waters_kJ_per_mol": {"ωB97M-V": 18.7, "PBE0-D3(BJ)": 15.2, "r²SCAN-D4": 19.7, "LC-ωPBE-D3(BJ)": 13.6}}], "forms_compared_with_outer_waters": {"about": "Each is from its own search, and as DFT left it. Their free energies are by ωB97M-V and the learned potential's vibrations, and are unsure by about 10 kJ/mol. ", "forms": [{"form": "[Mn(H₂O)₆]²⁺", "spin": "sextet", "shape": "octahedral", "donors": {"H₂O": 6}, "free_energy_kJ_per_mol": 0}, {"form": "[Mn(H₂O)₇]²⁺", "spin": "sextet", "shape": "capped trigonal prismatic", "donors": {"H₂O": 7}, "free_energy_kJ_per_mol": 14}]}, "its_clusters_with_outer_waters": [{"hydrogen_bonds_given_to_the_outer_waters": 12, "hydrogen_bonds_taken_from_them": 3, "ωB97M-V_charge_on_them_e": 0.6, "B3LYP-D4_bonds_to_the_centre_Å": {"H₂O": [2.188, 2.193, 2.224, 2.242, 2.256, 2.274]}, "ωB97M-V_chemical_potential_less_that_with_no_outer_waters_kJ_per_mol": -12.7}, {"hydrogen_bonds_given_to_the_outer_waters": 12, "hydrogen_bonds_taken_from_them": 4, "ωB97M-V_charge_on_them_e": 0.56, "B3LYP-D4_bonds_to_the_centre_Å": {"H₂O": [2.191, 2.219, 2.229, 2.239, 2.254, 2.256]}, "ωB97M-V_chemical_potential_less_that_with_no_outer_waters_kJ_per_mol": -19.8}]}, {"species": "C₃H₃N₂⁻", "spin": "singlet", "ωB97M-V_most_negative_donor's_charge_e": -0.58, "ωB97M-V_levels_eV": {"highest filled": -7.769, "lowest empty": 1.489}, "ωB97M-V_dipole_D": 1.73, "ωB97M-V_SMD_solvation_energy_kJ_per_mol": -265.9, "B3LYP-D4_zero_point_energy_kJ_per_mol": 152.1, "symmetry_number": 2, "searched": {"relaxations by the learned potential": 132, "constitutions ranked by DFT": 1, "forms that DFT began to relax": 1}, "its_clusters_with_outer_waters": [{"hydrogen_bonds_given_to_the_outer_waters": 0, "hydrogen_bonds_taken_from_them": 4, "ωB97M-V_charge_on_them_e": -0.36, "ωB97M-V_chemical_potential_less_that_with_no_outer_waters_kJ_per_mol": 6.2}, {"hydrogen_bonds_given_to_the_outer_waters": 0, "hydrogen_bonds_taken_from_them": 4, "ωB97M-V_charge_on_them_e": -0.37, "ωB97M-V_chemical_potential_less_that_with_no_outer_waters_kJ_per_mol": -1.5}, {"hydrogen_bonds_given_to_the_outer_waters": 0, "hydrogen_bonds_taken_from_them": 4, "ωB97M-V_charge_on_them_e": -0.36, "ωB97M-V_chemical_potential_less_that_with_no_outer_waters_kJ_per_mol": -8.1}]}, {"species": "[Mn(C₃H₄N₂)(OH)(H₂O)₄]⁺", "spin": "sextet", "spins_tried": ["sextet"], "ωB97M-V_⟨S²⟩": 8.753, "coordination_number": 6, "shape": "distorted octahedral", "opposite_each_other": ["H₂O and H₂O", "H₂O and H₂O", "OH and ring N of C₃H₄N₂"], "bonds_to_the_centre": [{"donor": "ring N of C₃H₄N₂", "B3LYP-D4_lengths_Å": [2.171], "ωB97M-V_bond_orders": [0.21]}, {"donor": "OH", "B3LYP-D4_lengths_Å": [2.046], "ωB97M-V_bond_orders": [0.29]}, {"donor": "H₂O", "B3LYP-D4_lengths_Å": [2.237, 2.274, 2.278, 2.561], "ωB97M-V_bond_orders": [0.14, 0.13, 0.13, 0.07]}], "ωB97M-V_charges_e": {"Mn": 1.43, "C₃H₄N₂": 0.13, "OH": -0.73, "H₂O, on average": 0.04}, "ωB97M-V_spin_on_the_centre": 4.8, "the_ligands'_movable_protons_are_on": {"ring N": 1}, "most_positive_proton": {"on": "O", "ωB97M-V_charge_e": 0.433, "B3LYP-D4_bond_length_Å": 0.971}, "ωB97M-V_levels_eV": {"highest filled": -8.687, "lowest empty": 0.509}, "ωB97M-V_dipole_D": 6.9, "ωB97M-V_SMD_solvation_energy_kJ_per_mol": -295.6, "B3LYP-D4_zero_point_energy_kJ_per_mol": 471.6, "symmetry_number": 4, "searched": {"relaxations by the learned potential": 528, "constitutions ranked by DFT": 52, "forms that DFT began to relax": 13}, "other_forms": [{"form": "[Mn(C₃H₃N₂)(H₂O)₅]⁺", "spin": "sextet", "shape": "octahedral", "donors": {"ring N of C₃H₃N₂": 1, "H₂O": 5}, "free_energy_above_it_with_no_outer_waters_kJ_per_mol": {"ωB97M-V": -4.5, "PBE0-D3(BJ)": -0.5, "r²SCAN-D4": 1.4, "LC-ωPBE-D3(BJ)": 2.3}}, {"form": "[Mn(C₃H₄N₂)(OH)(H₂O)₃]⁺", "spin": "sextet", "shape": "trigonal bipyramidal", "donors": {"ring N of C₃H₄N₂": 1, "H₂O": 3, "OH": 1}, "the_ligands'_movable_protons_are_on": {"ring N": 1}, "free_energy_above_it_with_no_outer_waters_kJ_per_mol": {"ωB97M-V": -7.3, "PBE0-D3(BJ)": -7.4, "r²SCAN-D4": -4.8, "LC-ωPBE-D3(BJ)": -10.7}}], "B3LYP-D4_harmonic_wavenumbers_cm⁻¹": "18i 9 28 42 52 58 64 76 78 82 94 97 113 146 154 180 217 234 252 256 270 287 316 324 332 419 449 467 470 473 522 616 655 688 765 814 862 894 931 955 1070 1099 1135 1192 1275 1370 1455 1529 1573 1574 1574 1576 1586 3240 3269 3282 3290 3597 3754 3755 3756 3814 3822 3832 3832 3833", "B3LYP-D4_atoms_Å": "Mn 0.000 0.000 0.000; C 2.334 -2.613 2.591; C 2.141 -1.482 1.839; N 0.875 -1.519 1.281; C 0.314 -2.651 1.689; N 1.166 -3.335 2.480; H 3.177 -2.962 3.182; H 2.821 -0.653 1.662; H -0.685 -2.998 1.436; O -1.415 0.940 -1.141; O 0.713 -1.170 -1.815; O -0.451 1.219 1.871; O 1.838 1.255 -0.219; O -2.203 -1.306 -0.019; H 0.973 -4.234 2.918; H -1.714 1.805 -0.828; H 0.149 -1.095 -2.602; H 0.839 -2.123 -1.682; H -0.414 0.730 2.709; H -1.306 1.679 1.882; H 1.795 2.146 0.166; H 2.164 1.382 -1.125; H -2.697 -1.191 0.807; H -2.281 -0.436 -0.496", "forms_compared_with_outer_waters": {"about": "Each is from its own search, and as DFT left it. Their free energies are by ωB97M-V and the learned potential's vibrations, and are unsure by about 10 kJ/mol. ", "forms": [{"form": "[Mn(C₃H₄N₂)(OH)(H₂O)₄]⁺", "spin": "sextet", "shape": "octahedral", "donors": {"ring N of C₃H₄N₂": 1, "OH": 1, "H₂O": 4}, "the_ligands'_movable_protons_are_on": {"ring N": 1}, "free_energy_kJ_per_mol": 0}, {"form": "[Mn(C₃H₃N₂)(H₂O)₅]⁺", "spin": "sextet", "shape": "octahedral", "donors": {"ring N of C₃H₃N₂": 1, "H₂O": 5}, "free_energy_kJ_per_mol": 19}]}, "its_clusters_with_outer_waters": [{"hydrogen_bonds_given_to_the_outer_waters": 8, "hydrogen_bonds_taken_from_them": 5, "ωB97M-V_charge_on_them_e": 0.09, "B3LYP-D4_bonds_to_the_centre_Å": {"ring N of C₃H₄N₂": [2.213], "OH": [2.123], "H₂O": [2.254, 2.261, 2.292, 2.316]}, "ωB97M-V_chemical_potential_less_that_with_no_outer_waters_kJ_per_mol": -37.0}], "the_first_cluster's_B3LYP-D4_atoms_Å": "Mn 0.000 0.000 0.000; C 2.409 -2.742 2.459; C 2.222 -1.622 1.687; N 0.923 -1.602 1.216; C 0.334 -2.689 1.696; N 1.200 -3.402 2.449; H 3.272 -3.120 3.000; H 2.931 -0.836 1.441; H -0.696 -2.990 1.528; O -1.011 1.488 -1.128; O 0.282 -1.221 -1.873; O -0.106 1.307 1.880; O 2.034 0.895 -0.415; O -2.038 -0.991 0.479; H 0.988 -4.275 2.927; H -0.814 2.396 -0.859; H 0.019 -0.708 -2.668; H -0.095 -2.142 -1.949; H 0.117 0.786 2.691; H -1.005 1.667 2.072; H 2.119 1.752 0.060; H 2.200 1.087 -1.372; H -2.230 -0.916 1.447; H -2.709 -0.427 0.024; O -4.511 2.642 0.845; H -4.232 1.992 0.147; H -5.398 2.363 1.115; O -0.512 -3.763 -1.939; H -1.251 -3.812 -1.288; H 0.286 -4.124 -1.488; O 0.096 -0.173 4.193; H 0.696 -0.933 4.147; H -0.793 -0.527 3.961; O 1.972 -4.494 -0.897; H 2.392 -3.629 -1.125; H 2.029 -4.554 0.069; O -0.250 0.901 -3.520; H -0.613 1.236 -2.627; H -0.859 1.195 -4.212; O -2.616 -3.605 -0.164; H -3.474 -3.634 -0.613; H -2.473 -2.653 0.062; O 1.814 3.136 1.193; H 2.475 3.236 1.896; H 1.103 2.572 1.582; O 2.913 -2.039 -1.750; H 3.353 -1.519 -1.061; H 2.013 -1.641 -1.822; O -3.476 0.870 -0.900; H -3.863 0.686 -1.769; H -2.513 1.196 -1.064; O 2.399 1.357 -3.094; H 2.898 0.605 -3.449; H 1.466 1.208 -3.390; O -2.624 2.047 2.677; H -2.660 2.690 3.400; H -3.346 2.304 2.041; O -2.442 -0.626 3.164; H -3.209 -1.029 3.596; H -2.639 0.342 3.099"}], "run_times": ["a search by a learned potential (OrbMol-v2, with a cheap continuum), with single points by B3LYP-D4 in C-PCM water in PySCF, 4 runs (3 to 24 atoms): 18 to 742 s each on 8 vCPUs (AMD EPYC).", "relaxation of the likeliest forms by B3LYP-D4 in C-PCM water, in PySCF, 2 runs (19 to 22 atoms): 229 to 803 s each on 8 vCPUs (AMD EPYC).", "a search by a learned potential (OrbMol-v2, with a cheap continuum), with single points and forces by B3LYP-D4 in C-PCM water in PySCF, 3 runs (22 to 27 atoms): 303 to 953 s each on 8 vCPUs (AMD EPYC).", "relaxation of the likeliest forms by B3LYP-D4 in C-PCM water, in PySCF, 2 runs (3 to 8 atoms): 17 to 31 s each on 4 vCPUs (AMD EPYC).", "vibrations by B3LYP-D4 in C-PCM water, in PySCF, 2 runs (3 to 8 atoms): 5 to 59 s each on 4 vCPUs (AMD EPYC).", "def2-TZVPD single points in PySCF, in four functionals in SMD water, and in ωB97M-V also in C-PCM and a vacuum, 14 runs (3 to 27 atoms): 11 to 1,361 s each on 4 vCPUs (AMD EPYC, Intel Xeon).", "vibrations by B3LYP-D4 in C-PCM water, in PySCF, 6 runs (16 to 24 atoms): 174 to 1,412 s each on 16 vCPUs (AMD EPYC).", "a search of outer waters by a learned potential (OrbMol-v2, with a cheap continuum), 9 runs (44 to 60 atoms): 441 to 1,579 s each on 32 vCPUs (AMD EPYC, Intel Xeon).", "relaxation with outer waters by B3LYP-D4 in C-PCM water, in PySCF, 7 runs (44 to 58 atoms): 346 to 1,452 s each on 16 vCPUs (AMD EPYC, Intel Xeon).", "def2-TZVPD single points in PySCF, in three functionals in SMD water, 5 runs (44 to 55 atoms): 520 to 1,376 s each on 16 vCPUs (AMD EPYC, Intel Xeon).", "def2-TZVPD single points in PySCF, in three functionals in SMD water, 4 runs (58 to 60 atoms): 956 to 1,359 s each on 32 vCPUs (AMD EPYC, Intel Xeon).", "vibrations with outer waters by B3LYP-D4 in C-PCM water, in PySCF, 13 runs (44 to 60 atoms): 1,259 to 3,812 s each on 32 vCPUs (AMD EPYC, Intel Xeon).", "relaxation of the likeliest forms by B3LYP-D4 in C-PCM water, in PySCF, 2 runs (24 to 27 atoms): 625 to 1,182 s each on 16 vCPUs (AMD EPYC).", "relaxation with outer waters by B3LYP-D4 in C-PCM water, in PySCF, 2 runs (60 atoms): 941 to 2,022 s each on 32 vCPUs (AMD EPYC)."]}